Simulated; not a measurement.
{"formula": "Sc2Cr4Co3C3", "space_group": "C2/c", "property": "orbital make-up of the electronic states", "method": {"name": "r²SCAN, with Löwdin's projections of the states", "program": "our DFT code", "known_error": "In our tests on 61 crystals, our DFT code and VASP agreed within 0.05 eV on a centre and 1 point on a share nine times in ten, but another choice of orbitals often changes a share by 10 to 60% of itself, and typically moves a centre by 0.1 eV, or by 0.3 for an early metal's d and 0.7 for a metal's p."}, "notes": ["Our DFT code projects the states on free atoms' orbitals, made orthogonal by Löwdin's method, and our own script averages over energy, so counts and shares are approximate.", "A shell's centre is the mean energy of the middle 80% of its filled states, over all its element's atoms, and its marks are the means around their 10% and 90% points. Its count includes its share of the bonds, so a formally empty shell has one too.", "Energies are from the Fermi level, and states are counted down to −12 eV, or −17 for Sc 3d, Cr 3d and C 2p. A shell may have gaps between its marks, so its centre is a mean and needn't be a level. Weight in a distant band can pull a mark far out, and the centre too.", "Densities of states are of both spins, and are converged to about 5%, except beside narrow peaks and in dips. Those at the Fermi level are averaged over about 0.1 eV, so beside a steep edge they take in its tail.", "The rest of the states lies in shells that aren't named, such as most elements' outer s, or in no orbital, as between the atoms. Most metals' empty p shells aren't projected on, so their neighbours' counts and shares take in part of that weight.", "The d shell of Sc is wide enough to take in part of the neighbours' states, so its weight in the filled states and at the Fermi level can be too high.", "The remaining notes are on the crystal's structure and ground state.", "r²SCAN puts the magnetic metals Cr, Fe and Co too low in energy beside many of their compounds, so one that has been made can seem unstable, most of all where that element is among its competing phases.", "r²SCAN can give a metal moments that are too large, or that the real one lacks, and can choose the wrong order."], "structure": {"cell": {"a": 8.743, "b": 5.074, "c": 12.867, "beta": 103.97}, "sites": [["Sc", "8f", 0.0375, 0.0805, 0.879], ["Cr", "8f", 0.1111, 0.4051, 0.0799], ["Cr", "8f", 0.2283, 0.4215, 0.4203], ["Co", "4e", 0, 0.4192, 0.25], ["Co", "8f", 0.2491, 0.1641, 0.2503], ["C", "4c", 0.25, 0.25, 0], ["C", "8f", 0.0871, 0.2619, 0.4999]], "relaxed_in": "r²SCAN", "starting_structure": "a calculated one from the Open Quantum Materials Database"}, "values": {"filled_shells": {"Sc 3d": {"electrons_per_atom": 1.9, "centre_eV": -2.59, "lower_mark_eV": -7.1, "upper_mark_eV": -0.5}, "Cr 3d": {"electrons_per_atom": 5.1, "centre_eV": -2.48, "lower_mark_eV": -6.0, "upper_mark_eV": -0.4}, "Co 3d": {"electrons_per_atom": 7.7, "centre_eV": -2.57, "lower_mark_eV": -4.1, "upper_mark_eV": -0.9}, "C 2p": {"electrons_per_atom": 3.2, "centre_eV": -4.33, "lower_mark_eV": -5.9, "upper_mark_eV": -2.5}}, "states_at_the_fermi_level_per_eV_per_atom": 0.68, "mean_states_per_eV_per_atom_in_ranges_from_the_fermi_level": {"−1.5 to 0 eV": 0.87, "−0.3 to 0 eV": 0.64, "0 to 0.3 eV": 0.67, "0 to 1.5 eV": 0.77}, "shares_at_the_fermi_level_percent": {"Cr 3d": 48, "Co 3d": 34, "Sc 3d": 8, "C 2p": 3, "the rest": 7}, "states_at_the_fermi_level_per_eV_per_atom_of_its_element": {"Sc 3d": 0.31, "Cr 3d": 0.97, "Co 3d": 0.93, "C 2p": 0.092}}, "ground_state": {"method": "r²SCAN", "program": "our DFT code", "energy_above_hull_meV_per_atom": 75, "magnetic_order": "ferromagnetic"}, "notes_on_the_results": {"notes": ["Within 1.5 eV of the Fermi level the density of states, per eV and atom and averaged over about 0.1 eV, is highest (1.14) at the lower end of that range. Within 1.5 eV of the Fermi level it is lowest (0.55) at +0.55 eV."]}, "run_times": {"this_property": ["Our DFT code, r²SCAN single point with density of states (24 atoms, 8×8×8 k-mesh, 15×15×15 k-mesh for the density of states, spin-polarised): 19 min on 16 vCPUs (Intel Xeon)."]}}